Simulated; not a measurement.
{"formula": "Fe4Rh2Pd2Pt", "space_group": "C2/m", "property": "magnetic ground state among collinear orders", "method": {"name": "r²SCAN", "program": "dft", "known_error": "On metals of V to Ni other than oxides and halides in our tests, it told rightly whether a magnet has a net moment or is an antiferromagnet in 82 of 96, made strong magnets' net moments 14% too large on average, and gave moments to 13 of 22 that have no magnetic order. Its competing phases and elements may have used any of our builds. Put on one zero, their energies agreed within 0.13 meV per atom in nine of ten, but about one magnetic run in fifty ended in another state."}, "notes": ["The moments are spins alone, and a site's is that within a sphere whose radius is about 0.4 of its atom's shortest bond.", "A label such as Fe1 counts that element's sites, in the structure's order.", "The values with spin–orbit coupling rest on a further run, with no atom moved and the spins started along c. All the others leave it out.", "Moments that are too large can reverse the polarisation's sign, as they do in iron.", "r²SCAN puts the magnetic metals Cr, Fe and Co too low in energy beside many of their compounds, so one that has been made can seem unstable, most of all where that element is among its competing phases.", "In our tests r²SCAN made most magnetic metals' net moments too large, a few by over half. A weak moment can be several times too large, and even a large one may not be real.", "The magnetic orders were compared without spin–orbit coupling, which is strong on Rh, and can change which is lowest."], "caution": "Some of these results are doubtful; see the notes after them.", "structure": {"cell": {"a": 11.728, "b": 3.663, "c": 6.085, "beta": 108.59}, "sites": [["Fe", "4i", 0.2271, 0, 0.334], ["Fe", "4i", 0.4466, 0, 0.6697], ["Rh", "4i", 0.1126, 0, 0.6525], ["Pd", "4i", 0.332, 0, 0.9915], ["Pt", "2a", 0, 0, 0]], "relaxed_in": "r²SCAN", "starting_structure": "a calculated one from the Alexandria database"}, "values": {"magnetic_order": "ferromagnetic", "kind_of_order_is_decided_in_this_method": true, "net_moment_μB_per_formula_unit": 15.53, "magnetisation_T": 1.46, "site_moments_μB": {"Fe1": 3.28, "Fe2": 3.33, "Rh": 0.87, "Pd": 0.35, "Pt": 0.42}, "spin_polarisation_at_fermi_level_percent": -46, "with_spin_orbit": {"sizes_of_spin_moments_μB": {"Fe": 3.3, "Rh": 0.87, "Pd": 0.35, "Pt": 0.42}, "net_spin_moment_μB_per_formula_unit": 15.49}, "without_it_on_the_same_k_points": {"sizes_of_spin_moments_μB": {"Fe": 3.31, "Rh": 0.88, "Pd": 0.36, "Pt": 0.43}, "net_spin_moment_μB_per_formula_unit": 15.54}, "list_of_orders": [{"order": "parallel spins", "energy_meV_per_magnetic_atom": 0}, {"order": "spins opposed in none of the Fe1–Fe1 pairs at 2.65 Å, none of the Fe2–Fe2 pairs at 2.74 Å and all at 3.81 Å", "energy_meV_per_magnetic_atom": 39}, {"order": "spins opposed in none of the Fe1–Fe1 pairs at 2.65 Å, all of the Fe2–Fe2 pairs at 2.74 Å and none at 3.81 Å", "energy_meV_per_magnetic_atom": 39}, {"order": "spins opposed in all of the Fe1–Fe1 pairs at 2.65 Å, all of the Fe2–Fe2 pairs at 2.74 Å and all at 3.81 Å", "energy_meV_per_magnetic_atom": 124}]}, "ground_state": {"method": "r²SCAN", "program": "dft", "energy_above_hull_meV_per_atom": 95}, "notes_on_the_results": {"notes": ["By their coarse meshes of k-points, the list's energies can be several meV off.", "The polarisation is averaged over about 0.1 eV, and is negative since it favours the minority spin.", "This is the lowest state found from 27 collinear starts. The list's distances and energies, per Fe, are from rougher runs with fewer k-points, on the structure relaxed from parallel spins. With the two compared states relaxed and with the full k-points, the best other state (spins opposed in none of the Fe1–Fe1 pairs at 2.65 Å, all of Fe2–Fe2 at 2.74 Å and none at 3.81 Å) lies 34 meV per Fe higher. The list leaves out further states, from +46 up."]}}